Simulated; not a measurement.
{"property": "formation energy and charge levels of a defect in a 2D semiconductor or insulator", "host": "monolayer WSe₂ (2H)", "formula": "WSe2", "defect": "Cu on a site of W beside O on a site of Se", "symbol": "Cu_W–O_Se", "series": ["Atoms on a site of W, beside O on a site of Se, in monolayer WSe₂, with what is put in changing", "Monolayers with Cu on the site of a cation beside O on the site of an anion, with the host changing"], "method": "Plane-wave PAW DFT in our DFT code, on a free-standing monolayer that repeats only in its plane, with no symmetry and no vibrations. r²SCAN+rVV10 made 101 rough relaxations in a cell of 48 sites at one k-point, from different sites, remade bonds, random moves and net spins, and from the lowest neutral shapes among 120 relaxations in a learned potential. The search had no starts from the learned potential PET-MAD. In 3,051 other cases its starts gave a neutral form over 0.1 eV (4% of a typical gap) below the other first starts' in 1.0%, and such a form of another defect in 2.4%. That test covered only neutral states. r²SCAN+rVV10 relaxed the lowest few at each charge in the main cell of 108 sites at Γ, and HSE06, which has no dispersion here, relaxed the lowest few of those, and each charge's shape at the next. r²SCAN+rVV10 also tried HSE06's lowest. rev-vdW-DF2 relaxed only r²SCAN+rVV10's lowest, or failing that HSE06's. Each of these three functionals has its own lattice, which is held. Forces were brought under 0.025 eV/Å. The charges from −2 to +2 were tried. The screened hybrid is a single point on HSE06's structure. It is r²SCAN with a share of exact exchange that follows the sheet's calculated screening, from 6% at short range to 100% at long range. Spin–orbit coupling is only in the values that name it, which are single points with any moment along the normal. Each listed charge's lowest state in the main cell was tested by our DFT code's search for lower electronic states. A charged cell is corrected to a lone defect by our own form of the dielectric-slab correction (after Komsa and others, Phys. Rev. X 4, 031044), with r²SCAN+rVV10's static polarisabilities and the far atoms' potentials.", "lab_check_and_known_error": "This kind missed its lab check for levels, sites and ionisation energies, and passed it for the type of doping. The levels were measured by tunnelling in Mo and W dichalcogenides on substrates, while these sheets are free, and are themselves uncertain by 0.1 to 0.35 eV. With spin–orbit shifts added, HSE06's one-electron levels missed 21 measured depths by 0.30 eV on average (14% of the gap, against a mark of 10%), mostly by being shallower, and ordered 87% of clearly different pairs rightly. Its charge transition levels missed 12 by 0.29 eV (15%), the screened hybrid's by 0.27 (14%), and both ordered only 55% rightly. HSE06 had the measured type of doping in 24 of 26 cases, and the site, shape or spin in 10 of 14, some of them measured on thicker crystals, and two hosts' ionisation energies missed by 3% on average. Before doubtful measurements were set aside those were 25 of 29, 10 of 15 and, for three hosts, 6%. No formation energy was checked against a measurement. In r²SCAN+rVV10, and mostly in Mo and W dichalcogenides, a cell about twice as large moved formation energies and levels by 0.02 eV on average (under 1% of the mean energy or gap), though a shallow carrier's can move by 0.2. In that functional VASP repeated 49 formation energies to 0.02 eV on average (0.7% of their mean size), and 99 levels to under 0.01 eV (0.3% of the gap). In 59 cases from across this kind, a search with three times the starts found an HSE06 state that was over 0.1 eV lower (4% of a typical gap) at 10 of 195 charges, by up to 0.85 eV, though at none in a Mo or W dichalcogenide.", "definitions": "A defect counts as named while its guests stay near their sites and no other atom leaves its own by most of a bond. Other defects of the same atoms, such as swaps, weren't searched in full. Charge transition levels are thermodynamic, between the lowest shapes and spins found at each charge, and include the weakly screened energy of charging a sheet in vacuum. Of the band gaps, only the screened hybrid's and G₀W₀'s have that energy too, so a level just beyond another method's edge (a negative depth) can be inside a free sheet's gap. The screened hybrid's depths can be a few tenths of an eV too large, as its gap is mostly wider than G₀W₀'s and lacks spin–orbit coupling. A substrate or a dielectric would narrow the gap, and make donors and acceptors shallower. A carrier spreads over the cell if its mean weight on the outer half of the atoms is over 60% of that on all. A charge that is only such a carrier isn't counted, and a method that doesn't hold a charge has no value for its levels. A defect that is positive at mid-gap acts as a donor, and one that is negative as an acceptor, while a neutral one may still be a deep trap. There two charges are given where a level lies within 0.1 eV, and a neutral defect's spread carrier counts as given up. The screening length is 2π times the in-plane polarisability. One-electron levels are Kohn–Sham eigenvalues above that method's valence band, aligned by the far atoms with no charge correction. They're among the ten bands on either side of the last filled one, less those that spread over the cell. Without spin or spin–orbit coupling each holds two electrons. HSE06's solid reservoirs have r²SCAN+rVV10's cells, which are scaled to its own minimum unless they hold layers, chains or molecules. In a limit that is rich in one of the host's elements, the monolayer sets the other's, and no further compound is considered. A method in which the monolayer is unstable against its elements has no such limits. Heights count from the bent sheet, and nearest atoms are in Å from the defect's middle, with z along the normal. Moments are Hirshfeld's. A small v is a vacancy.", "notes": ["Cu_W–O_Se(0) has another spin within 0.05 eV in HSE06, so its spin is undecided.", "Cu_W–O_Se(-1) has another spin within 0.05 eV in HSE06, so its spin is undecided.", "Cu_W–O_Se(-2) is counted, in r²SCAN+rVV10 and the runs that start from it, with a net spin of 1 μB.", "Cu_W–O_Se(-2) has another spin within 0.05 eV in HSE06, so its spin is undecided.", "In HSE06 the level to the charge +2 lies well inside the valence band, and isn't listed."], "host_values": {"lattice_constants_Å": {"HSE06": [3.287], "r²SCAN+rVV10": [3.299], "rev-vdW-DF2": [3.304]}, "bonds_in_HSE06_Å": {"W–Se": [2.52]}, "band_gap_eV": {"HSE06": 2.08, "screened hybrid": 2.58, "r²SCAN+rVV10": 1.7, "rev-vdW-DF2": 1.6, "r²SCAN+rVV10 with spin–orbit coupling": 1.41, "G₀W₀ from r²SCAN, on HSE06's structure": 2.35}, "valence_band_from_the_vacuum_eV": {"HSE06": -5.47, "screened hybrid": -5.77, "r²SCAN+rVV10": -5.34, "rev-vdW-DF2": -5.31, "r²SCAN+rVV10 with spin–orbit coupling": -5.09}, "static_screening_length_in_r²SCAN+rVV10_Å": 44.1, "formation_energy_eV_per_formula_unit": {"HSE06": -1.94, "r²SCAN+rVV10": -1.62, "rev-vdW-DF2": -1.48}}, "formation_energy_when_neutral_eV": {"from fcc Cu, O₂ gas, bcc W and solid Se (P3_121)": {"HSE06": 3.2, "r²SCAN+rVV10": 2.5, "rev-vdW-DF2": 2.41}, "on the two limits": "They are lower bounds, since a guest's own compounds with the host's elements may form first, which can raise them by several eV.", "W-rich, with Cu from fcc Cu and O from O₂ gas": {"HSE06": 2.23, "r²SCAN+rVV10": 1.69, "rev-vdW-DF2": 1.67}, "Se-rich, with Cu from fcc Cu and O from O₂ gas": {"HSE06": 1.26, "r²SCAN+rVV10": 0.88, "rev-vdW-DF2": 0.93}}, "energy_to_part_it_into_its_two_neutral_defects_eV": {"HSE06": 0.37, "r²SCAN+rVV10": 0.33, "rev-vdW-DF2": 0.26}, "charge_with_the_Fermi_level_at_mid_gap": {"HSE06": "0", "screened hybrid": "0", "r²SCAN+rVV10": "0", "rev-vdW-DF2": "0"}, "charges_stable_within_the_gap": {"HSE06": [1, 0, -1], "screened hybrid": [1, 0, -1, -2]}, "charge_transition_levels": [{"transition": "(+1/0)", "from_the_vacuum_eV": {"HSE06": -5.26, "screened hybrid": -5.28, "r²SCAN+rVV10": -5.26, "rev-vdW-DF2": -5.25, "r²SCAN+rVV10 with spin–orbit coupling": -5.2}, "above_the_valence_band_eV": {"HSE06": 0.22, "screened hybrid": 0.49, "r²SCAN+rVV10": 0.08, "rev-vdW-DF2": 0.06, "r²SCAN+rVV10 with spin–orbit coupling": -0.11}, "below_the_conduction_band_eV": {"HSE06": 1.86, "screened hybrid": 2.09, "r²SCAN+rVV10": 1.62, "rev-vdW-DF2": 1.54, "r²SCAN+rVV10 with spin–orbit coupling": 1.52}}, {"transition": "(0/-1)", "from_the_vacuum_eV": {"HSE06": -4.33, "screened hybrid": -4.34, "r²SCAN+rVV10": -4.36, "rev-vdW-DF2": -4.39, "r²SCAN+rVV10 with spin–orbit coupling": -4.35}, "above_the_valence_band_eV": {"HSE06": 1.14, "screened hybrid": 1.43, "r²SCAN+rVV10": 0.99, "rev-vdW-DF2": 0.92, "r²SCAN+rVV10 with spin–orbit coupling": 0.74}, "below_the_conduction_band_eV": {"HSE06": 0.93, "screened hybrid": 1.15, "r²SCAN+rVV10": 0.71, "rev-vdW-DF2": 0.68, "r²SCAN+rVV10 with spin–orbit coupling": 0.67}}, {"transition": "(-1/-2)", "caution": "Some of these results are doubtful; see the notes after them.", "from_the_vacuum_eV": {"HSE06": -3.37, "screened hybrid": -3.39, "r²SCAN+rVV10": -3.41, "rev-vdW-DF2": -3.48, "r²SCAN+rVV10 with spin–orbit coupling": -3.38}, "above_the_valence_band_eV": {"HSE06": 2.1, "screened hybrid": 2.38, "r²SCAN+rVV10": 1.93, "rev-vdW-DF2": 1.83, "r²SCAN+rVV10 with spin–orbit coupling": 1.71}, "below_the_conduction_band_eV": {"HSE06": -0.03, "screened hybrid": 0.2, "r²SCAN+rVV10": -0.23, "rev-vdW-DF2": -0.23, "r²SCAN+rVV10 with spin–orbit coupling": -0.29}, "notes_on_the_results": {"caution": ["At the charge -2, r²SCAN+rVV10 has another shape or spin than HSE06, and rev-vdW-DF2 starts from that."]}}], "agreement_of_the_methods": "HSE06, r²SCAN+rVV10 and rev-vdW-DF2 agree on the sign of the formation energy from the elements, and span 0.79 eV, or 25% of the largest. HSE06, screened hybrid, r²SCAN+rVV10 and rev-vdW-DF2 agree on its charge at mid-gap. From the vacuum, the 4 functionals' (+1/0) levels span 0.03 eV, or 1% of HSE06's gap. From the vacuum, the 4 functionals' (0/-1) levels span 0.06 eV, or 3% of HSE06's gap. From the vacuum, the 4 functionals' (-1/-2) levels span 0.11 eV, or 5% of HSE06's gap.", "states": [{"charge": 1, "method": "HSE06", "net_spin_μB": 2, "structure": "One Cu lies 0.22 Å along the normal and 0.27 Å sideways from a site of W, with 5 Se at 2.43 (×2), 2.48 (×2) and 2.72 Å and 4 W at 3.13 (×2) and 3.34 (×2) Å. One O lies 0.60 Å inwards and 0.40 Å sideways from a site of Se, with 2 W at 1.95 Å. The two sites are 2.52 Å apart. The Cu and the O are 2.89 Å apart.", "largest_moments_μB": ["Cu 0.36", "W 0.29", "W 0.29", "Se 0.22", "Se 0.22", "Se 0.15", "Se 0.15"], "Bader_charges_e": ["Cu +0.50", "O -1.10"], "one_electron_levels_in_the_gap_eV": {"HSE06": ["0.13: up, filled, 60% on W, 35% on Se, 5% on Cu", "0.79: up, empty, 62% on W, 33% on Se", "1.02: up, empty, 63% on W, 30% on Se", "1.88: up, empty, 77% on W, 21% on Se", "0.87 (×2): down, empty, 59% on W, 34% on Se", "1.24 (×2): down, empty, 48% on Se, 34% on W, 16% on Cu"], "r²SCAN+rVV10 with spin–orbit coupling": ["0.01: filled", "0.26: empty", "0.30: empty", "0.42: empty", "0.46: empty", "0.53: empty", "0.62: empty", "1.24: empty"]}, "charge_correction_eV": 0.7, "nearest_atoms": ["Cu 0.00 -1.29 -0.29", "O 0.00 1.29 1.01", "W 1.50 1.96 -0.05", "W -1.50 1.96 -0.05", "Se 1.59 -1.93 1.50", "Se -1.59 -1.93 1.50", "Se -1.75 -2.05 -1.79", "Se 1.75 -2.05 -1.79", "Se 0.00 0.98 -1.80", "Se -1.62 3.78 1.66", "Se 1.62 3.79 1.66", "W -1.67 -3.93 -0.08", "W 1.67 -3.93 -0.08", "Se -3.14 0.88 1.60", "Se 3.14 0.88 1.60", "W -3.32 -1.07 -0.05", "W 3.32 -1.07 -0.05", "W 0.00 4.72 -0.04", "Se 0.00 -4.86 -1.73"], "next_states_found": [{"higher_by_eV": {"HSE06": 0.05}, "net_spin_μB": 0, "structure": "One Cu lies 0.18 Å along the normal and 0.28 Å sideways from a site of W, with 5 Se at 2.42 (×2), 2.48 (×2) and 2.81 Å and 4 W at 3.13 (×2) and 3.34 (×2) Å. One O lies 0.62 Å inwards and 0.39 Å sideways from a site of Se, with 2 W at 1.95 Å. The two sites are 2.52 Å apart. The Cu and the O are 2.86 Å apart. Its moments are opposed (a broken-symmetry state), so this isn't a true gap between multiplets."}, {"higher_by_eV": {"HSE06": 0.08}, "net_spin_μB": 0, "structure": "One Cu lies 0.56 Å along the normal and 0.34 Å sideways from a site of W, with 4 Se at 2.38 (×2), 2.42 and 2.46 Å and 4 W at 3.05, 3.07, 3.37 and 3.43 Å. From it, that site's other neighbours are 1 Se at 3.18 Å. One O lies 0.60 Å inwards and 0.37 Å sideways from a site of Se, with 2 W at 1.91 and 1.99 Å. The two sites are 2.52 Å apart. The sheet bends by 0.2 Å across the cell. The Cu and the O are 2.97 Å apart."}]}, {"charge": 0, "method": "HSE06", "net_spin_μB": 3, "structure": "One Cu lies 0.19 Å along the normal and 0.35 Å sideways from a site of W, with 5 Se at 2.42 (×2), 2.46 (×2) and 2.77 Å and 4 W at 3.06, 3.08, 3.31 and 3.40 Å. One O lies 0.62 Å inwards and 0.35 Å sideways from a site of Se, with 2 W at 1.91 and 1.99 Å. The two sites are 2.52 Å apart. The Cu and the O are 2.88 Å apart.", "largest_moments_μB": ["W 0.40", "Cu 0.40", "W 0.32", "W 0.28", "W 0.25", "Se 0.25", "Se 0.24"], "Bader_charges_e": ["Cu +0.52", "O -1.10"], "one_electron_levels_in_the_gap_eV": {"HSE06": ["0.00: up, filled, 75% on Se, 13% on Cu, 12% on W", "0.25: up, filled, 57% on W, 37% on Se, 5% on Cu", "0.32: up, filled, 60% on W, 34% on Se", "1.08: up, empty, 62% on W, 30% on Se, 5% on O", "1.90: up, empty, 77% on W, 22% on Se", "1.09: down, empty, 55% on W, 38% on Se, 6% on Cu", "1.19: down, empty, 60% on W, 34% on Se", "1.47: down, empty, 60% on Se, 24% on Cu, 16% on W", "1.51: down, empty, 55% on W, 35% on Se, 8% on Cu"], "r²SCAN+rVV10 with spin–orbit coupling": ["0.06: filled", "0.23: filled", "0.50 (×2): empty", "0.64: empty", "0.74: empty", "0.84: empty", "1.30: empty"]}, "nearest_atoms": ["Cu 0.03 -1.30 -0.25", "O -0.03 1.30 0.99", "W 1.43 1.99 -0.04", "W -1.58 1.98 -0.06", "Se -1.61 -1.85 1.51", "Se 1.76 -2.01 -1.78", "Se -1.75 -1.95 -1.77", "Se 1.62 -1.90 1.53", "Se -0.05 1.00 -1.80", "W 1.68 -3.87 -0.07", "Se -1.65 3.82 1.65", "W -1.70 -3.84 -0.08", "Se 1.59 3.84 1.66", "Se 3.11 0.93 1.60", "Se -3.20 0.95 1.60", "W 3.32 -1.02 -0.04", "W -3.35 -0.95 -0.06", "W -0.02 4.78 -0.03", "Se -0.02 -4.78 -1.71", "Se -0.02 -4.73 1.59"], "next_states_found": [{"higher_by_eV": {"HSE06": 0.04}, "net_spin_μB": 1, "structure": "One Cu lies 0.16 Å along the normal and 0.40 Å sideways from a site of W, with 5 Se at 2.42 (×2), 2.45 (×2) and 2.88 Å and 4 W at 3.02, 3.04, 3.30 and 3.42 Å. One O lies 0.63 Å inwards and 0.35 Å sideways from a site of Se, with 2 W at 1.92 and 1.99 Å. The two sites are 2.52 Å apart. The Cu and the O are 2.90 Å apart. Its moments are opposed (a broken-symmetry state), so this isn't a true gap between multiplets."}]}, {"charge": -1, "method": "HSE06", "net_spin_μB": 2, "structure": "One Cu lies 0.56 Å sideways from a site of W, with 4 Se at 2.40 Å and 4 W at 2.89 (×2), 3.34 and 3.39 Å. From it, that site's other neighbours are 1 Se at 3.34 Å. One O lies 0.74 Å inwards and 0.31 Å sideways from a site of Se, with 2 W at 1.91 and 1.96 Å. The two sites are 2.52 Å apart. The Cu and the O are 2.90 Å apart.", "largest_moments_μB": ["W 0.43", "Cu 0.36", "W 0.22", "Se 0.20", "Se 0.20", "Se 0.17", "Se 0.17"], "Bader_charges_e": ["Cu +0.50", "O -1.10"], "one_electron_levels_in_the_gap_eV": {"HSE06": ["0.26: up, filled, 77% on Se, 15% on Cu, 9% on W", "0.45: up, filled, 56% on W, 37% on Se, 5% on Cu", "0.53: up, filled, 62% on W, 33% on Se", "1.30: up, empty, 61% on W, 30% on Se, 5% on O", "0.54: down, filled, 55% on W, 37% on Se, 7% on Cu", "1.37: down, empty, 60% on W, 34% on Se", "1.54: down, empty, 62% on W, 31% on Se, 5% on Cu", "1.78: down, empty, 62% on Se, 29% on Cu, 9% on W"], "r²SCAN+rVV10 with spin–orbit coupling": ["0.19: filled", "0.27: filled", "0.32: filled", "0.38: filled", "0.75 (×2): empty", "0.94: empty", "0.98: empty"]}, "charge_correction_eV": 0.77, "nearest_atoms": ["Cu 0.01 -1.38 -0.05", "O -0.01 1.38 0.83", "W 1.45 2.14 -0.14", "W -1.54 2.13 -0.16", "Se 1.70 -1.84 -1.68", "Se 1.67 -1.80 1.63", "Se -1.67 -1.76 1.61", "Se -1.70 -1.81 -1.68", "Se -0.02 1.33 -2.00", "W 1.65 -3.76 -0.01", "W -1.65 -3.74 -0.01", "Se 3.09 1.07 1.55", "Se -1.62 3.94 1.59", "Se 1.59 3.95 1.59", "Se -3.14 1.09 1.56", "W -3.33 -0.86 -0.04", "W 3.31 -0.90 -0.03", "Se -0.01 -4.67 -1.67", "W -0.01 4.93 -0.09", "Se -0.01 -4.65 1.67"], "next_states_found": [{"higher_by_eV": {"HSE06": 0.01}, "net_spin_μB": 4, "structure": "One Cu lies 0.17 Å along the normal and 0.37 Å sideways from a site of W, with 5 Se at 2.41 (×2), 2.45 (×2) and 2.77 Å and 4 W at 3.05 (×2) and 3.38 (×2) Å. One O lies 0.62 Å inwards and 0.32 Å sideways from a site of Se, with 2 W at 1.96 Å. The two sites are 2.52 Å apart. The Cu and the O are 2.85 Å apart."}, {"higher_by_eV": {"HSE06": 0.02}, "net_spin_μB": 0, "structure": "One Cu lies 0.55 Å sideways from a site of W, with 4 Se at 2.40 Å and 4 W at 2.90 (×2) and 3.39 (×2) Å. From it, that site's other neighbours are 1 Se at 3.29 Å. One O lies 0.73 Å inwards and 0.30 Å sideways from a site of Se, with 2 W at 1.94 Å. The two sites are 2.52 Å apart. The Cu and the O are 2.89 Å apart. Its moments are opposed (a broken-symmetry state), so this isn't a true gap between multiplets."}]}, {"charge": -2, "method": "HSE06", "net_spin_μB": 3, "structure": "One Cu lies 0.53 Å sideways from a site of W, with 4 Se at 2.39 Å and 4 W at 2.91 (×2) and 3.38 (×2) Å. From it, that site's other neighbours are 1 Se at 3.28 Å. One O lies 0.73 Å inwards and 0.29 Å sideways from a site of Se, with 2 W at 1.95 Å. The two sites are 2.52 Å apart. The Cu and the O are 2.87 Å apart.", "largest_moments_μB": ["Cu 0.41", "W 0.37", "W 0.37", "W 0.37", "W 0.36", "Se 0.19", "Se 0.19"], "Bader_charges_e": ["Cu +0.53", "O -1.11"], "one_electron_levels_in_the_gap_eV": {"HSE06": ["0.51: up, filled, 66% on Se, 21% on W, 12% on Cu", "0.56 (×2): up, filled, 51% on W, 43% on Se, 5% on Cu", "0.92: up, filled, 60% on W, 31% on Se, 6% on Cu", "0.04: down, filled, 54% on Se, 40% on W", "0.79: down, filled, 52% on W, 39% on Se, 9% on Cu", "1.65: down, empty, 62% on W, 34% on Se", "1.84: down, empty, 65% on W, 29% on Se"], "r²SCAN+rVV10 with spin–orbit coupling": ["0.40: filled", "0.44: filled", "0.50: filled", "0.58: filled", "0.64: filled", "1.05 (×2): empty", "1.17: empty"]}, "charge_correction_eV": 3.05, "nearest_atoms": ["Cu 0.00 -1.36 -0.05", "O 0.00 1.36 0.85", "W 1.50 2.11 -0.15", "W -1.50 2.11 -0.14", "Se 1.66 -1.77 1.61", "Se -1.66 -1.77 1.61", "Se 1.69 -1.81 -1.68", "Se -1.69 -1.81 -1.68", "Se 0.00 1.28 -2.00", "W 1.66 -3.75 -0.01", "W -1.66 -3.76 -0.01", "Se -1.60 3.93 1.60", "Se 3.12 1.08 1.55", "Se 1.60 3.93 1.60", "Se -3.12 1.08 1.55", "W -3.34 -0.87 -0.03", "W 3.34 -0.87 -0.03", "Se 0.00 -4.66 -1.67", "W 0.00 4.92 -0.08", "Se 0.00 -4.64 1.66"], "next_states_found": [{"higher_by_eV": {"HSE06": 0.01}, "net_spin_μB": 1, "structure": "One Cu lies 0.61 Å sideways from a site of W, with 4 Se at 2.39 Å and 4 W at 2.86 (×2), 3.38 and 3.41 Å. From it, that site's other neighbours are 1 Se at 3.35 Å. One O lies 0.75 Å inwards and 0.27 Å sideways from a site of Se, with 2 W at 1.94 Å. The two sites are 2.52 Å apart. The Cu and the O are 2.91 Å apart. Its moments are opposed (a broken-symmetry state), so this isn't a true gap between multiplets."}, {"higher_by_eV": {"HSE06": 0.16}, "net_spin_μB": 1, "structure": "One Cu lies 0.55 Å along the normal and 0.46 Å sideways from a site of W, with 4 Se at 2.40, 2.42 and 2.45 (×2) Å and 4 W at 2.92, 2.98, 3.42 and 3.45 Å. From it, that site's other neighbours are 1 Se at 3.40 Å. One O lies 0.68 Å inwards and 0.36 Å sideways from a site of Se, with 2 W at 1.94 and 1.96 Å. The two sites are 2.52 Å apart. The Cu and the O are 2.61 Å apart."}]}], "lowest_neutral_shapes_of_the_search": [{"method": "r²SCAN+rVV10, roughly, in the small cell", "above_the_lowest_eV": 0.0, "net_spin_μB": 3, "structure": "One Cu lies 0.22 Å along the normal and 0.34 Å sideways from a site of W, with 5 Se at 2.40, 2.42, 2.47, 2.49 and 2.66 Å and 4 W at 3.08 (×2), 3.34 and 3.41 Å. One O lies 0.58 Å inwards and 0.35 Å sideways from a site of Se, with 2 W at 1.94 and 1.98 Å. The two sites are 2.53 Å apart. The Cu and the O are 2.90 Å apart."}, {"method": "r²SCAN+rVV10, roughly, in the small cell", "above_the_lowest_eV": 0.04, "net_spin_μB": 1, "structure": "One Cu lies 0.11 Å along the normal and 0.59 Å sideways from a site of W, with 4 Se at 2.35 (×2) and 2.37 (×2) Å and 4 W at 2.87 (×2) and 3.38 (×2) Å. From it, that site's other neighbours are 1 Se at 3.49 Å. One O lies 0.76 Å inwards and 0.28 Å sideways from a site of Se, with 2 W at 1.95 Å. The two sites are 2.53 Å apart. The Cu and the O are 2.87 Å apart."}, {"method": "r²SCAN+rVV10, roughly, in the small cell", "above_the_lowest_eV": 0.09, "net_spin_μB": 1, "structure": "One Cu lies 0.58 Å along the normal and 0.40 Å sideways from a site of W, with 4 Se at 2.38 (×2), 2.40 and 2.44 Å and 4 W at 2.95, 3.08, 3.31 and 3.46 Å. From it, that site's other neighbours are 1 Se at 3.42 Å. One O lies 0.63 Å inwards and 0.35 Å sideways from a site of Se, with 2 W at 1.92 and 1.99 Å. The two sites are 2.52 Å apart. The Cu and the O are 2.71 Å apart."}], "run_times": ["r²SCAN+rVV10 single point in our DFT code (48 atoms): 18 s on 4 vCPUs (AMD EPYC).", "r²SCAN+rVV10 rough relaxations of the search, up to eight in turn, in our DFT code, 21 runs (48 atoms): 121 to 3,349 s each on 4 vCPUs (AMD EPYC 9755).", "relaxations with a learned potential, and not DFT (48 atoms): 5 s on one shared H100.", "r²SCAN+rVV10 single point in our DFT code, 7 runs (108 atoms): 47 to 360 s each on 16 vCPUs (AMD EPYC, AMD EPYC 9755, Intel Xeon Platinum 8375C, Intel Xeon Platinum 8488C).", "r²SCAN+rVV10 relaxation in our DFT code, 19 runs (108 atoms): 141 to 752 s each on 16 vCPUs (AMD EPYC 9755, Intel Xeon 6975P-C).", "HSE06 single point in our DFT code (108 atoms): 17 s on one H200.", "HSE06 relaxation in our DFT code, 18 runs (108 atoms): 25 to 49 s each on one H100.", "HSE06 search for a lower electronic state in our DFT code, 8 runs (108 atoms): 50 to 86 s each on one H100.", "r²SCAN+rVV10 search for a lower electronic state in our DFT code, 9 runs (108 atoms): 402 to 2,914 s each on 16 vCPUs (AMD EPYC 9755, Intel Xeon 6975P-C).", "screened hybrid single point in our DFT code (108 atoms): 36 s on one H200.", "screened hybrid single point with a search for a lower electronic state in our DFT code, 5 runs (108 atoms): 127 to 175 s each on one H100.", "rev-vdW-DF2 single point in our DFT code (108 atoms): 42 s on 16 vCPUs (AMD EPYC).", "rev-vdW-DF2 relaxation with a search for a lower electronic state in our DFT code, 5 runs (108 atoms): 355 to 657 s each on 16 vCPUs (AMD EPYC 9755, Intel Xeon 6975P-C).", "r²SCAN+rVV10 spin–orbit single point in our DFT code (108 atoms): 15 s on one H200.", "r²SCAN+rVV10 spin–orbit single point with a search for a lower electronic state in our DFT code, 5 runs (108 atoms): 43 to 140 s each on one H100."]}